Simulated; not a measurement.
{"formula": "Na3NpPu2Se6", "space_group": "C2/m", "property": "Bader charges", "method": {"name": "r²SCAN+rVV10, with Bader's analysis of the density", "program": "our DFT code", "known_error": "In our tests on over 100 crystals, our DFT code's and VASP's mean charges of an element differed by 0.01 e in the median, and by about 0.3 e at most, in perchlorates, where our DFT code's match a calculation with all the electrons."}, "notes": ["A Bader charge is not an oxidation state: in a salt it's usually smaller, and in an alloy it also counts how the atoms share the space.", "Our own script averages the atoms' charges, and gives any maximum of the density on a bond between two like atoms of a non-metal or metalloid to those atoms.", "The values leave out spin–orbit coupling.", "The remaining notes are on the crystal's structure and ground state.", "A partly filled 5f shell has several states in r²SCAN, and a calculation can end in one that is up to 0.1 eV per atom above the lowest, with another gap and another ranking of the magnetic orders.", "The ground state's moments on neptunium and plutonium are the spins alone, without the orbital moments that spin–orbit coupling brings. The real moments on neptunium and plutonium, and their order, may be quite different, or they may vanish.", "r²SCAN puts the filled 5f levels of neptunium and plutonium too high and the empty ones too low, so the real gap may be much wider than r²SCAN's.", "r²SCAN+rVV10 can choose the wrong magnetic order, or give one to a crystal that really has none."], "caution": "The crystal's structure or ground state is in some doubt; see the notes after the results.", "structure": {"cell": {"a": 7.296, "b": 12.766, "c": 7.247, "beta": 109.8}, "sites": [["Na", "2a", 0, 0, 0], ["Na", "4g", 0, 0.3327, 0], ["Np", "2d", 0, 0.5, 0.5], ["Pu", "4h", 0, 0.1668, 0.5], ["Se", "4i", 0.2452, 0, 0.7371], ["Se", "8j", 0.2459, 0.3331, 0.7372]], "relaxed_in": "r²SCAN+rVV10", "starting_structure": "a calculated one from the Alexandria database"}, "values": {"mean_charges_e": {"Na": 0.86, "Np": 1.79, "Pu": 1.72, "Se": -1.3}, "mean_basin_volumes_Å3": {"Na": 9.6, "Np": 21.9, "Pu": 21.6, "Se": 37.3}}, "ground_state": {"method": "r²SCAN+rVV10", "program": "our DFT code", "energy_above_hull_meV_per_atom": 0, "magnetic_order": "ferromagnetic", "kind_of_order_is_decided_in_this_method": false}, "notes_on_the_results": {"notes": ["The remaining notes are on the crystal's structure and ground state.", "The magnetic order is undecided, since the lowest states are too close to rank with confidence."]}, "run_times": {"this_property": ["Our DFT code, r²SCAN+rVV10 single point with Bader charges (12 atoms, 120 k-points, spin-polarised): 3.5 min on 16 vCPUs (AMD EPYC)."]}}